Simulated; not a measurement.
{"material": "CuSn with In on 3 of 10 Sn sites", "family": "alloyed compounds of solder joints and wire bonds", "design": {"compound": "CuSn", "pad_additive": "none", "pad_percent": 50, "solder_additive": "In", "solder_percent": 30}, "formula": "Cu10Sn7In3", "started_from": "a structure of the plain compound from a list of calculated crystals, which a learned potential may have relaxed", "space_group_of_that_start": "P6_3/mmc", "method": "r²SCAN, at 0 K, with the cell and atoms relaxed and without spin–orbit coupling", "check_against_measurements": {"summary": "For plain compounds the change of volume passed its check against diffraction, where differences between two missed by 1.6 percentage points (root mean square, 106 crystals), or 2.1 for those of Fe and Co (19). So did an additive's effect on it in alloys without Fe or Co, missing by 0.8 in 10 series. The heat was compared with calorimetry on 52 crystals, and on 11 additions, whose effects it missed by 3.7 kJ for each mole of atoms, against a bar of 2.5, and the energy above rivals is unchecked.", "properties": {"change of volume": {"bar": "missed, with an error in an additive's effect of 1.01 percentage points in alloys with Fe or Co, the only ones that missed, against a bar of 1 and 1.7 for predicting no change", "least_change_taken_as_resolved": "2.2 percentage points"}, "heat of reaction": {"bar": "missed, with an error in a change of 11 kJ for each mole of atoms, against a bar of 8 and 27 for predicting no change", "least_change_taken_as_resolved": "11.1 kJ/mol of atoms"}}}, "warnings": "The compound is in the lowest of the ordered structures that were tried, which isn't always the one that is known, and it may form only when hot or under pressure. Most measured compounds of Cu, Ni, Fe and Co give out more heat than is calculated, so a positive heat needn't mean that one doesn't form. The rivals are the elements and a list of binary compounds, calculated in the same way, with no solid solutions or ternary compounds. Phonons aren't tested.", "volume_change_on_forming_from_the_solid_elements_percent": -4.31, "heat_of_formation_kJ_per_mole_of_atoms": -4.59, "energy_above_its_rivals_kJ_per_mole_of_atoms": -0.3, "rivals_lowest_mixture_by_shares_of_the_atoms": {"In": 0.086, "Cu7In3": 0.214, "CuSn": 0.7}, "largest_move_of_an_atom_on_relaxing_angstrom": 0.06, "largest_strain_of_the_cells_shape_percent": 0.4, "passes_the_test_of_stability": true, "test_of_stability": "On relaxing, no atom moves by over 0.6 Å and the cell's shape strains by at most 12%. The crystal also lies at most 5 kJ for each mole of atoms above its rivals, or, if the compound without additives already lies above its own rivals, at most 5 kJ more than that.", "volume_cubic_angstrom_per_atom": 18.476, "density_g_per_cm3": 8.138, "structure_before_relaxing": {"cell_angstrom": [[7.9808, -3.5803, 0.0], [7.9808, 3.5803, 0.0], [-0.0502, 0.0, 6.5058]], "symbols": ["Cu", "Cu", "In", "Sn", "Cu", "Cu", "In", "Sn", "Cu", "Cu", "Sn", "In", "Cu", "Cu", "Sn", "Sn", "Cu", "Cu", "Sn", "Sn"], "fractional_positions": [[0.3, 0.4, 0.05], [0.4, 0.5, 0.35], [0.41667, 0.18333, 0.4], [0.18333, 0.61667, 0.7], [0.7, 0.8, 0.25], [0.8, 0.9, 0.55], [0.81667, 0.58333, 0.6], [0.58333, 0.01667, 0.9], [0.9, -0.0, 0.85], [0.0, 0.1, 0.15], [0.01667, 0.78333, 0.2], [0.78333, 0.21667, 0.5], [0.1, 0.2, 0.45], [0.2, 0.3, 0.75], [0.21667, 0.98333, 0.8], [0.98333, 0.41667, 0.1], [0.5, 0.6, 0.65], [0.6, 0.7, 0.95], [0.61667, 0.38333, 0.0], [0.38333, 0.81667, 0.3]]}, "structure_after_relaxing": {"cell_angstrom": [[7.9654, -3.5701, 0.0272], [7.9654, 3.5701, 0.0272], [-0.0279, -0.0, 6.497]], "symbols": ["Cu", "Cu", "In", "Sn", "Cu", "Cu", "In", "Sn", "Cu", "Cu", "Sn", "In", "Cu", "Cu", "Sn", "Sn", "Cu", "Cu", "Sn", "Sn"], "fractional_positions": [[0.29915, 0.40212, 0.04884], [0.39958, 0.50519, 0.34507], [0.41794, 0.18598, 0.40366], [0.18227, 0.61294, 0.69306], [0.69806, 0.80436, 0.24569], [0.8009, 0.89796, 0.55141], [0.81402, 0.58206, 0.59634], [0.58202, 0.01845, 0.89531], [0.90563, -0.00626, 0.85103], [0.00626, 0.09437, 0.14897], [0.01497, 0.78363, 0.20435], [0.78218, 0.21782, 0.5], [0.10204, 0.1991, 0.44859], [0.19564, 0.30194, 0.75431], [0.21637, 0.98503, 0.79565], [0.98155, 0.41798, 0.10469], [0.49481, 0.60042, 0.65493], [0.59788, 0.70085, 0.95116], [0.62165, 0.37835, 0.0], [0.38706, 0.81773, 0.30694]]}, "additives_sites": "One ordered arrangement, the lowest that the learned potential PET-MAD found on relaxing candidates. It also gave the starting volume.", "unused_percentage": "Where the design's additive is \"none\", nothing is added, and the percentage beside it has no effect.", "run_times": ["search of arrangements with the learned potential PET-MAD (20 atoms): 62 s on 16 vCPUs (AMD EPYC).", "r²SCAN relaxation of the cell, 2 runs (20 atoms): 358 to 653 s each on 16 vCPUs (AMD EPYC, Intel Xeon).", "r²SCAN bands in the DFT code (20 atoms): 259 s on 16 vCPUs (Intel Xeon)."]}